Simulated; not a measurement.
{"formula": "ScGaAl2S6", "space_group": "C2/c", "property": "lattice thermal conductivity", "of": {"temperature_K": 300}, "method": {"name": "the phonons' Boltzmann equation with three-phonon, four-phonon and isotope scattering, and wave-like tunnelling between branches, on forces from r²SCAN", "program": "The DFT code, phono3py 4.13 and FourPhonon 1.3, with our own scripts for the force constants", "known_error": "In our test of r²SCAN near 300 K on 7 crystals with such strongly damped phonons, it was typically a factor of 1.4 from the measured value, and mostly too low."}, "notes": ["The crystal is taken as perfectly ordered, and any mixing of its elements on one kind of site, as in a solid solution, would usually lower the conductivity, and greatly if their masses differ widely.", "The conductivity is a mean over directions, for the perfect lattice as it is at 0 K, whether or not that survives to this temperature.", "The force constants were fitted to the forces in 70 randomly displaced supercells, with Born charges found by perturbation theory with r²SCAN.", "The strongest bonds set the cubic forces' share, which says little of a loosely held atom.", "The carriers' medians are weighted by the heat that each mode carries, and that of the free path needn't be the product of the other two. These medians follow whichever modes still carry the heat, so more scattering can raise them.", "Branches are counted from the lowest at each wavevector.", "The phonons' mesh has 350 wavevectors, and a listed mode's share of the heat is that of all its equivalent wavevectors together. The modes nearest Γ also stand for the longer waves that the mesh misses, so their shares, and those of the lowest frequencies, depend on the mesh. The four-phonon rates are sampled at random, so the lifetime and share of a mode that is scattered mostly that way can be far off.", "Tunnelling between branches is in the conductivity, and is left out of the shares of the heat and of the medians.", "Wavevectors q are in the reciprocal axes of the conventional cell.", "The remaining notes are on the crystal's structure and ground state.", "The gap in r²SCAN is typically 20 to 30% too narrow, by our tests."], "caution": "Some of these results are doubtful; see the notes after them.", "values": {"conductivity_W_per_m_K": 1.3, "conductivity_by_axis_W_per_m_K": {"a": 1.1, "b": 1.1, "c": 1.6}, "principal_conductivities_W_per_m_K": [1.1, 1.1, 1.6], "isotopically_pure_conductivity_W_per_m_K": 1.3, "conductivity_in_100_nm_grains_W_per_m_K": 1.1, "conductivity_by_axis_within_one_100_nm_grain_W_per_m_K": {"a": 0.96, "b": 0.87, "c": 1.3}, "frequency_below_which_heat_is_carried_in_100_nm_grains_cm-1": {"50%": 66, "90%": 393}, "percent_of_heat_by_the_lowest_three_branches_in_100_nm_grains": 49, "lattice_thermal_diffusivity_mm2_per_s": 0.71, "isochoric_heat_capacity_MJ_per_m3_K": 1.78, "heat_carriers": {"median_free_path_nm": 18, "median_speed_km_per_s": 3.5, "median_lifetime_ps": 4.7, "percent_of_heat_capacity_that_carries_half_the_heat": 0.25}, "frequency_below_which_heat_is_carried_cm-1": {"50%": 49, "90%": 306}, "percent_of_heat_by_frequency_cm-1": {"0 to 50": 50, "50 to 100": 19, "100 to 150": 8, "150 to 200": 4, "200 to 250": 4, "250 to 300": 4, "300 to 350": 1, "350 to 400": 2, "400 to 450": 4, "over 450": 3}, "percent_of_heat_by_branch": {"1": 12, "2": 37, "3": 12, "4": 3, "5": 1, "6": 1, "7 to 60": 33}, "modes_that_carry_the_most_heat": [{"branch": 2, "at": "q = (0, 1/5, 0)", "equivalent_wavevectors": 2, "frequency_cm-1": 25, "speed_km_per_s": 4.1, "lifetime_ps": 38, "percent_of_heat": 7.5}, {"branch": 3, "at": "q = (0, 0, 1/7)", "equivalent_wavevectors": 2, "frequency_cm-1": 52, "speed_km_per_s": 6.7, "lifetime_ps": 11, "percent_of_heat": 7.2}, {"branch": 2, "at": "q = (0, 0, 1/7)", "equivalent_wavevectors": 2, "frequency_cm-1": 30, "speed_km_per_s": 3.8, "lifetime_ps": 27, "percent_of_heat": 5.7}, {"branch": 2, "at": "q = (1/5, 1/5, 0)", "equivalent_wavevectors": 4, "frequency_cm-1": 30, "speed_km_per_s": 3.8, "lifetime_ps": 17, "percent_of_heat": 4.8}, {"branch": 1, "at": "q = (0, 0, 1/7)", "equivalent_wavevectors": 2, "frequency_cm-1": 28, "speed_km_per_s": 3.9, "lifetime_ps": 21, "percent_of_heat": 4.7}, {"branch": 2, "at": "q = (1/5, 1/5, −1/7)", "equivalent_wavevectors": 4, "frequency_cm-1": 39, "speed_km_per_s": 3.5, "lifetime_ps": 13, "percent_of_heat": 3.3}, {"branch": 2, "at": "q = (1/5, 0, 0)", "equivalent_wavevectors": 2, "frequency_cm-1": 19, "speed_km_per_s": 3.6, "lifetime_ps": 22, "percent_of_heat": 3.0}, {"branch": 2, "at": "q = (0, 1/5, 1/7)", "equivalent_wavevectors": 4, "frequency_cm-1": 36, "speed_km_per_s": 3.9, "lifetime_ps": 7.1, "percent_of_heat": 2.4}], "heat_capacity_weighted_anharmonic_linewidth_percent_of_frequency": 6.3, "cubic_forces_at_classical_thermal_displacements_percent_of_harmonic": 18, "four_phonon_percent_of_heat_carrying_phonons_scattering": 26, "tunnelling_percent_of_conductivity": 33}, "structure": {"cell": {"a": 11.89, "b": 11.09, "c": 6.286, "beta": 101.58}, "sites": [["Sc", "4e", 0, 0.0923, 0.25], ["Ga", "4e", 0, 0.7228, 0.25], ["Al", "8f", 0.1858, 0.4107, 0.2947], ["S", "8f", 0.1177, 0.0922, 0.6374], ["S", "8f", 0.1197, 0.2481, 0.0962], ["S", "8f", 0.1327, 0.4158, 0.6201]], "relaxed_in": "r²SCAN", "starting_structure": "a calculated one from the Alexandria database"}, "ground_state": {"method": "r²SCAN", "program": "dft", "energy_above_hull_meV_per_atom": 89, "magnetic_order": "none"}, "notes_on_the_results": {"notes": ["The direction of the lowest principal value lies along b.", "The conductivity would be 39% higher without four-phonon scattering, and unchanged in the relaxation-time approximation.", "Our own correction for the longest sound waves, which phono3py's mesh samples poorly, gives 13% of the conductivity.", "The grains' walls are taken to scatter every phonon. The conductivity in grains includes 0.42 W/(m K) of tunnelling, which was calculated again with the walls' scattering added to the modes' widths. The values by axis within one grain include tunnelling.", "Tunnelling isn't calculated again for the mean values without four-phonon scattering and with one isotope of each element, but is held at 0.42 W/(m K).", "By the fitted force constants, the lowest optical mode at Γ is 60 cm⁻¹, with 82% of its kinetic energy on Ga and 10% on S; and the lowest mode of the waves that double the cell, at the zone-boundary point q = (1, 0, 0), is 47 cm⁻¹, with 76% of its kinetic energy on Ga and 15% on S. A mode can be low because its atoms are heavy, so these shares needn't show which atom is held most loosely.", "At 300 K its phonons are strongly damped. Heat then also shifts their frequencies, which is left out, and can change the value by a third or more.", "A separate calculation of its harmonic spectrum, by frozen waves, found no imaginary mode at its own wavevectors."]}, "run_times": {"this_property": ["Drawing of randomly displaced supercells: 1 s on 4 vCPUs (AMD EPYC).", "r²SCAN single point, 74 runs: from 9 s (80 atoms, 4 k-points) to 91 s (100 atoms, 12 k-points) on 16 vCPUs, summing to 30 min.", "r²SCAN DFPT permittivity and Born charges with their ground state (20 atoms, 40 k-points, further k-points of its own for the field's response): 37 s on 16 vCPUs (AMD EPYC).", "phono3py and FourPhonon, phonon Boltzmann transport with three-phonon scattering and randomly sampled four-phonon processes, after a fit of force constants to given forces (20 atoms, 350 three-phonon q-points): 5.2 min on 16 vCPUs (AMD EPYC).", "Together these used 9.4 vCPU-hours."]}}